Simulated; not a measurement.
{"formula": "Sr2TiO4", "space_group": "I4/mmm", "property": "electronic permittivity and Born charges", "method": {"name": "HSE06 perturbation theory, with the ions held, on the structure from r²SCAN", "program": "dft", "known_error": "In our tests of HSE06 on 19 crystals without moments, the electronic permittivity was typically 2% from the measured one, and at worst 35% too low."}, "notes": ["The indices and the reflectance, at normal incidence, hold well below the gap and above the vibrations, and the polarisability is by Clausius and Mossotti's relation. A single permittivity is a mean over directions, and the single index and the reflectance follow from the mean electronic permittivity. The principal indices are listed lowest first, and the birefringence is their spread.", "Tensors have x along a and y in the plane of a and b, and a Born tensor is that of the atom at its site's listed position, with a row for each direction of the field. An element's sites are numbered in the structure's order.", "The structure's stability wasn't tested in HSE06.", "The remaining notes are on the crystal's structure and ground state.", "The gap in r²SCAN is typically 20 to 30% too narrow, by our tests."], "caution": "The crystal's structure or ground state is in some doubt; see the notes after the results.", "values": {"electronic_permittivity": 4.21, "refractive_index": 2.05, "principal_refractive_indices": [2.033, 2.063, 2.063], "birefringence": 0.03, "reflectance_below_the_gap": 0.119, "electronic_polarisability_Å3_per_formula_unit": 11.7, "electronic_permittivity_tensor": [[4.25, 0, 0], [0, 4.25, 0], [0, 0, 4.13]], "born_charges_e": [{"site": "Sr", "mean": 2.47, "tensor": [[2.38, 0, 0], [0, 2.38, 0], [0, 0, 2.67]]}, {"site": "Ti", "mean": 6.11, "tensor": [[6.6, 0, 0], [0, 6.6, 0], [0, 0, 5.13]]}, {"site": "O1", "mean": -2.93, "tensor": [[-1.97, 0, 0], [0, -5.3, 0], [0, 0, -1.53]]}, {"site": "O2", "mean": -2.6, "tensor": [[-2.04, 0, 0], [0, -2.04, 0], [0, 0, -3.7]]}]}, "measured": ["Measured: electronic permittivity 4.5 (powder, infrared reflectivity fit)."], "structure": {"cell": {"a": 3.889, "c": 12.586}, "sites": [["Sr", "4e", 0, 0, 0.3547], ["Ti", "2a", 0, 0, 0], ["O", "4c", 0, 0.5, 0], ["O", "4e", 0, 0, 0.1578]], "relaxed_in": "r²SCAN", "starting_structure": "a measured one from the Crystallography Open Database"}, "ground_state": {"method": "r²SCAN", "program": "dft", "energy_above_hull_meV_per_atom": 0, "magnetic_order": "none"}, "notes_on_the_results": {"notes": ["The remaining notes are on the crystal's structure and ground state.", "Learned potentials relaxed some other structures of this formula and put them higher, and DFT didn't calculate them, so one may still be lower."]}, "run_times": {"this_property": ["HSE06 single point (7 atoms, 75 k-points): 11 s on 16 vCPUs (Intel Xeon).", "HSE06 DFPT permittivity and Born charges with their ground state (7 atoms, 75 k-points, 144-point k-mesh for the field's response in a reduced basis, 3×3×3 k-mesh for the exact exchange in that response): 9.2 min on 16 vCPUs (Intel Xeon).", "Together these used 2.5 vCPU-hours."]}}